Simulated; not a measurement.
{"formula": "InGaSb2", "space_group": "R3m", "property": "optical response and colour of a metal", "method": {"name": "r²SCAN+rVV10", "program": "dft", "known_error": "In our tests on 21 metals, its reflectance near 633 nm missed the measured one by 4 percentage points in the median, but by 19 to 28 in copper, TiN and AuAl₂, and in an earlier test by 38 in VN."}, "notes": ["The spectrum is that of independent particles, without local fields or spin–orbit coupling. The free electrons' damping isn't calculated, but taken as 0.1 eV. The transitions between bands are smeared by 0.1 eV, and their lifetimes, which would smooth peaks and dips, are left out.", "A reflectance is a flat surface's at normal incidence, and the colour is that of its mirror reflection in daylight. They and ε are means over polarisations. The film is free-standing and has that mean ε, and the sunlight is AM1.5G. The sphere is far smaller than the wavelength, and a value for a range is a mean over photon energy. The dip is the lowest clear local minimum from 390 to 750 nm, and its place is only rough."], "caution": "Some of these results are doubtful; see the notes after them.", "structure": {"cell": {"a": 4.463, "c": 21.955}, "sites": [["In", "3a", 0, 0, 0], ["Ga", "3a", 0, 0, 0.4992], ["Sb", "3a", 0, 0, 0.1284], ["Sb", "3a", 0, 0, 0.6195]], "relaxed_in": "r²SCAN+rVV10", "starting_structure": "a calculated one from the Alexandria database"}, "values": {"unscreened_plasma_energy_of_free_electrons_eV": null, "polarisation_of_plasmon_and_onset": "none, as they are those of the mean ε", "lowest_plasmon_eV": null, "interband_onset_eV": null, "reflectance_percent": {"450 nm": 40, "550 nm": 40, "633 nm": 43, "650 nm": 44}, "permittivity_at_633_nm": {"ε1": 13, "ε2": 14}, "dip_in_reflectance": {"wavelength_nm": 520, "reflectance_percent": 39}, "interband_ε2": {"0.5 eV": 2.4, "0.75 eV": 2.0, "1 eV": 2.1, "1.25 eV": 3.1, "1.5 eV": 7.3, "2 eV": 14, "3 eV": 13, "5 eV": 10}, "colour_CIELAB": {"L*": 70, "a*": 3, "b*": 0, "C*": 3}, "sunlight_absorbed_by_an_opaque_piece_percent": 59, "daylight_through_a_10_nm_film_percent": 32, "width_of_hyperbolic_range_eV": 0.0, "absorption_of_a_small_sphere_in_water_um2_per_um3": {"400 to 700 nm": 7.9, "700 to 1350 nm": 1.4}, "mean_interband_ε2_from_800_to_2500_nm": 3.1}, "ground_state": {"method": "r²SCAN+rVV10", "program": "dft", "energy_above_hull_meV_per_atom": 24, "magnetic_order": "none"}, "notes_on_the_results": {"notes": ["In this method it is a semimetal, whose few free carriers depend on how the Fermi level is smeared. Their plasma energy comes out about 0.2 eV (0.2 across c and 0.1 along c), which is too rough to count as a value, and the plasmon gets none either.", "Up to 8 eV, the mean ε₂ of the transitions between bands has local peaks of 15 at 1.9 eV and 24 at 3.8 eV. It is already over 1 at 0.3 eV, the lowest energy that is looked at, so no onset is given.", "At 633 nm, depending on the polarisation, it reflects 42% across c and 45% along c, a contrast of 3 points.", "The absorption of a small sphere of it in water has no strong, clear peak between 0.5 and 5 eV, but rises to 51 μm² per μm³ by 5 eV. The sphere's plasmon needs ε₁ near −3.5 and a small ε₂.", "The remaining notes are on the crystal's structure and ground state.", "Another structure of this formula, one from Alexandria in space group I-42d, lies 18 meV per atom below the crystal.", "The ground state's bands, in r²SCAN+rVV10, touch or overlap only slightly, and that functional can close a real gap."]}, "run_times": {"this_property": ["r²SCAN+rVV10 single point with independent-particle optics (4 atoms, 500 k-points, 35 empty bands): 16 min on 4 vCPUs (AMD EPYC)."]}}